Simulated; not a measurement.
{"material": "amorphous Ta₀.₇Lu₀.₃O₂.₂ on 4H-SiC", "family": "amorphous insulators on GaN and silicon carbide", "design": {"channel": "4H-SiC", "host": "Ta", "guest": "Lu", "share": 0.3, "nitrogen": 0}, "what": "one periodic stack of amorphous Ta₀.₇Lu₀.₃O₂.₂ and 4H-SiC(0001), with two interfaces", "formula": "Lu9Ta21C120H24O78Si120", "method": "Quenched from the melt with the learned potential PET-MAD, and partly relaxed in r²SCAN with the channel's inner planes held. The barriers use this stack's line-up, HSE06 edges for the channel, and dielectric-dependent PBE0 edges for the vibrating glass. The channel is two mirrored halves, whose backs are capped with hydrogen and face each other across a gap.", "check_against_measurements": {"summary": "Barriers for holes were compared with 18 photoemission values from three groups, mostly of simple oxides on GaN. A change of insulator within one group's values was 0.63 eV off, against 1.03 eV for predicting no change, but among the metal oxides alone it was hardly better than predicting no change. Barriers for electrons failed the same check (1.6 eV off, no better than no change), and oxynitrides, the interface's own dipole and the other properties are unchecked.", "properties": {"barrier for holes": {"bar": "missed, with an error in a change of 0.63 eV, where 0.5 was allowed and predicting no change gives 1.03", "least_change_taken_as_resolved": "0.65 eV"}}, "failed": {"barrier for electrons": "an error in a change of 1.63 eV, against a bar of 0.50 and 1.60 for predicting no change"}}, "known_limit": "Against 12 measured cases on GaN and SiC, ten of this method's conduction edges were within about 0.8 eV, as often high as low. MgO's was about 3 eV too low, and that of an oxide of Al and Ti 1.5 eV too high. So a change in the barrier for electrons between insulators was no better than predicting none.", "caveats": ["By our own rule, a cell is partly crystallised if its cations' strongest Bragg peak is over half a perfect crystal's. Glassy ones have 0.15 to 0.4 of it, and some lie between.", "The hybrid's gaps of these glasses can miss those of real films by about 2 eV either way. Silica's is 9.9 eV against a measured 8.9 (Afanas'ev and Stesmans, 2000), and MgO's barriers on GaN are 2.3 eV for holes and 0.1 for electrons, against a measured 1.2 and 2.8 (Supardan and colleagues, 2019)."], "quench_ps": 13.8, "partly_crystallised": false, "strongest_bragg_peak_of_the_cations": 0.283, "barriers_ev": {"electrons": 0.165, "holes": 2.356}, "r2scan_gap_at_one_k_point_ev": 2.056, "largest_force_left_ev_angstrom": 0.223, "structure_from_learned_potential": {"lattice_angstrom": [[9.228, 5.328, 0.0], [-9.228, 5.328, 0.0], [0.0, 0.0, 45.059]], "sites_fractional": [["Si", 0.9977, 0.4964, 0.6044], ["Si", 0.1634, 0.8311, 0.609], ["Si", 0.9964, 0.9984, 0.6104], ["Si", 0.1673, 0.34, 0.6097], ["Si", 0.3367, 0.6668, 0.6082], ["Si", 0.3306, 0.1658, 0.6094], ["Si", 0.5066, 0.5036, 0.6083], ["Si", 0.6727, 0.8296, 0.608], ["Si", 0.496, 0.9937, 0.6081], ["Si", 0.6603, 0.3295, 0.6092], ["Si", 0.8347, 0.6616, 0.6052], ["Si", 0.8311, 0.1594, 0.608], ["C", 0.1689, 0.6675, 0.594], ["C", 0.3304, 0.999, 0.595], ["C", 0.1641, 0.1673, 0.5965], ["C", 0.3367, 0.5007, 0.5947], ["C", 0.5041, 0.8314, 0.5943], ["C", 0.4963, 0.3317, 0.5945], ["C", 0.6692, 0.665, 0.593], ["C", 0.834, 0.9964, 0.5936], ["C", 0.6643, 0.1641, 0.5956], ["C", 0.8283, 0.4931, 0.5927], ["C", 0.9999, 0.834, 0.5943], ["C", 0.9981, 0.3286, 0.5938], ["Si", 0.1678, 0.6677, 0.5522], ["Si", 0.3325, 1.0, 0.5527], ["Si", 0.166, 0.1669, 0.5534], ["Si", 0.3339, 0.4999, 0.5526], ["Si", 0.501, 0.833, 0.5525], ["Si", 0.499, 0.3329, 0.5526], ["Si", 0.6667, 0.6665, 0.5517], ["Si", 0.8336, 0.9991, 0.5522], ["Si", 0.6662, 0.1664, 0.5529], ["Si", 0.8316, 0.4982, 0.5515], ["Si", 0.0003, 0.8343, 0.5524], ["Si", 0.9998, 0.3318, 0.5522], ["C", 0.1667, 0.5, 0.5385], ["C", 0.3333, 0.8333, 0.5385], ["C", 0.1667, 1.0, 0.5385], ["C", 0.3333, 0.3333, 0.5385], ["C", 0.5, 0.6667, 0.5385], ["C", 0.5, 0.1667, 0.5385], ["C", 0.6667, 0.5, 0.5385], ["C", 0.8333, 0.8333, 0.5385], ["C", 0.6667, 1.0, 0.5385], ["C", 0.8333, 0.3333, 0.5385], ["C", 0.0, 0.6667, 0.5385], ["C", 0.0, 0.1667, 0.5385], ["Si", 0.1667, 0.5, 0.4964], ["Si", 0.3333, 0.8333, 0.4964], ["Si", 0.1667, 1.0, 0.4964], ["Si", 0.3333, 0.3333, 0.4964], ["Si", 0.5, 0.6667, 0.4964], ["Si", 0.5, 0.1667, 0.4964], ["Si", 0.6667, 0.5, 0.4964], ["Si", 0.8333, 0.8333, 0.4964], ["Si", 0.6667, 1.0, 0.4964], ["Si", 0.8333, 0.3333, 0.4964], ["Si", 0.0, 0.6667, 0.4964], ["Si", 0.0, 0.1667, 0.4964], ["C", 0.1667, 0.6667, 0.4824], ["C", 0.3333, 0.0, 0.4824], ["C", 0.1667, 0.1667, 0.4824], ["C", 0.3333, 0.5, 0.4824], ["C", 0.5, 0.8333, 0.4824], ["C", 0.5, 0.3333, 0.4824], ["C", 0.6667, 0.6667, 0.4824], ["C", 0.8333, 0.0, 0.4824], ["C", 0.6667, 0.1667, 0.4824], ["C", 0.8333, 0.5, 0.4824], ["C", 0.0, 0.8333, 0.4824], ["C", 0.0, 0.3333, 0.4824], ["Si", 0.1667, 0.6667, 0.4405], ["Si", 0.3333, 0.0, 0.4405], ["Si", 0.1667, 0.1667, 0.4405], ["Si", 0.3333, 0.5, 0.4405], ["Si", 0.5, 0.8333, 0.4405], ["Si", 0.5, 0.3333, 0.4405], ["Si", 0.6667, 0.6667, 0.4405], ["Si", 0.8333, 0.0, 0.4405], ["Si", 0.6667, 0.1667, 0.4405], ["Si", 0.8333, 0.5, 0.4405], ["Si", 0.0, 0.8333, 0.4405], ["Si", 0.0, 0.3333, 0.4405], ["C", 1.0, 0.5, 0.4267], ["C", 0.1667, 0.8333, 0.4267], ["C", 0.0, 0.0, 0.4267], ["C", 0.1667, 0.3333, 0.4267], ["C", 0.3333, 0.6667, 0.4267], ["C", 0.3333, 0.1667, 0.4267], ["C", 0.5, 0.5, 0.4267], ["C", 0.6667, 0.8333, 0.4267], ["C", 0.5, 1.0, 0.4267], ["C", 0.6667, 0.3333, 0.4267], ["C", 0.8333, 0.6667, 0.4267], ["C", 0.8333, 0.1667, 0.4267], ["Si", 1.0, 0.5, 0.3847], ["Si", 0.1667, 0.8333, 0.3847], ["Si", 0.0, 0.0, 0.3847], ["Si", 0.1667, 0.3333, 0.3847], ["Si", 0.3333, 0.6667, 0.3847], ["Si", 0.3333, 0.1667, 0.3847], ["Si", 0.5, 0.5, 0.3847], ["Si", 0.6667, 0.8333, 0.3847], ["Si", 0.5, 1.0, 0.3847], ["Si", 0.6667, 0.3333, 0.3847], ["Si", 0.8333, 0.6667, 0.3847], ["Si", 0.8333, 0.1667, 0.3847], ["C", 0.1667, 0.6667, 0.3707], ["C", 0.3333, 0.0, 0.3707], ["C", 0.1667, 0.1667, 0.3707], ["C", 0.3333, 0.5, 0.3707], ["C", 0.5, 0.8333, 0.3707], ["C", 0.5, 0.3333, 0.3707], ["C", 0.6667, 0.6667, 0.3707], ["C", 0.8333, 0.0, 0.3707], ["C", 0.6667, 0.1667, 0.3707], ["C", 0.8333, 0.5, 0.3707], ["C", 0.0, 0.8333, 0.3707], ["C", 0.0, 0.3333, 0.3707], ["H", 0.1667, 0.6667, 0.3469], ["H", 0.3333, 0.0, 0.3469], ["H", 0.1667, 0.1667, 0.3469], ["H", 0.3333, 0.5, 0.3469], ["H", 0.5, 0.8333, 0.3469], ["H", 0.5, 0.3333, 0.3469], ["H", 0.6667, 0.6667, 0.3469], ["H", 0.8333, 0.0, 0.3469], ["H", 0.6667, 0.1667, 0.3469], ["H", 0.8333, 0.5, 0.3469], ["H", 0.0, 0.8333, 0.3469], ["H", 0.0, 0.3333, 0.3469], ["Si", 0.0011, 0.5045, 0.0013], ["Si", 0.1652, 0.8363, 0.0002], ["Si", 0.003, 0.008, 0.0007], ["Si", 0.1653, 0.3408, 0.9997], ["Si", 0.3312, 0.6748, 0.9987], ["Si", 0.3344, 0.1756, 0.9967], ["Si", 0.497, 0.5018, 0.9983], ["Si", 0.6615, 0.8362, 0.998], ["Si", 0.5016, 0.01, 0.9991], ["Si", 0.6753, 0.3397, 0.9999], ["Si", 0.8358, 0.676, 0.9998], ["Si", 0.8327, 0.1682, 0.002], ["C", 0.1665, 0.671, 0.0142], ["C", 0.3319, 0.006, 0.0122], ["C", 0.1694, 0.1746, 0.0134], ["C", 0.3333, 0.5074, 0.0129], ["C", 0.4984, 0.8394, 0.013], ["C", 0.5029, 0.3371, 0.0125], ["C", 0.6655, 0.6705, 0.0125], ["C", 0.8314, 0.9997, 0.0135], ["C", 0.6674, 0.1708, 0.0148], ["C", 0.8366, 0.509, 0.0139], ["C", 0.0014, 0.8395, 0.0142], ["C", 0.9987, 0.3372, 0.0148], ["Si", 0.1671, 0.6674, 0.0561], ["Si", 0.3331, 0.0016, 0.055], ["Si", 0.1678, 0.1683, 0.0554], ["Si", 0.3336, 0.5016, 0.0552], ["Si", 0.4997, 0.8342, 0.0553], ["Si", 0.5002, 0.3336, 0.055], ["Si", 0.6662, 0.6672, 0.0551], ["Si", 0.8325, 0.9992, 0.0557], ["Si", 0.6663, 0.167, 0.0562], ["Si", 0.8336, 0.5016, 0.0559], ["Si", 0.0003, 0.8343, 0.056], ["Si", 1.0, 0.334, 0.0563], ["C", 0.1667, 0.5, 0.0697], ["C", 0.3333, 0.8333, 0.0697], ["C", 0.1667, 1.0, 0.0697], ["C", 0.3333, 0.3333, 0.0697], ["C", 0.5, 0.6667, 0.0697], ["C", 0.5, 0.1667, 0.0697], ["C", 0.6667, 0.5, 0.0697], ["C", 0.8333, 0.8333, 0.0697], ["C", 0.6667, 1.0, 0.0697], ["C", 0.8333, 0.3333, 0.0697], ["C", 0.0, 0.6667, 0.0697], ["C", 0.0, 0.1667, 0.0697], ["Si", 0.1667, 0.5, 0.1118], ["Si", 0.3333, 0.8333, 0.1118], ["Si", 0.1667, 1.0, 0.1118], ["Si", 0.3333, 0.3333, 0.1118], ["Si", 0.5, 0.6667, 0.1118], ["Si", 0.5, 0.1667, 0.1118], ["Si", 0.6667, 0.5, 0.1118], ["Si", 0.8333, 0.8333, 0.1118], ["Si", 0.6667, 1.0, 0.1118], ["Si", 0.8333, 0.3333, 0.1118], ["Si", 0.0, 0.6667, 0.1118], ["Si", 0.0, 0.1667, 0.1118], ["C", 0.1667, 0.6667, 0.1258], ["C", 0.3333, 0.0, 0.1258], ["C", 0.1667, 0.1667, 0.1258], ["C", 0.3333, 0.5, 0.1258], ["C", 0.5, 0.8333, 0.1258], ["C", 0.5, 0.3333, 0.1258], ["C", 0.6667, 0.6667, 0.1258], ["C", 0.8333, 0.0, 0.1258], ["C", 0.6667, 0.1667, 0.1258], ["C", 0.8333, 0.5, 0.1258], ["C", 0.0, 0.8333, 0.1258], ["C", 0.0, 0.3333, 0.1258], ["Si", 0.1667, 0.6667, 0.1676], ["Si", 0.3333, 0.0, 0.1676], ["Si", 0.1667, 0.1667, 0.1676], ["Si", 0.3333, 0.5, 0.1676], ["Si", 0.5, 0.8333, 0.1676], ["Si", 0.5, 0.3333, 0.1676], ["Si", 0.6667, 0.6667, 0.1676], ["Si", 0.8333, 0.0, 0.1676], ["Si", 0.6667, 0.1667, 0.1676], ["Si", 0.8333, 0.5, 0.1676], ["Si", 0.0, 0.8333, 0.1676], ["Si", 0.0, 0.3333, 0.1676], ["C", 1.0, 0.5, 0.1815], ["C", 0.1667, 0.8333, 0.1815], ["C", 0.0, 0.0, 0.1815], ["C", 0.1667, 0.3333, 0.1815], ["C", 0.3333, 0.6667, 0.1815], ["C", 0.3333, 0.1667, 0.1815], ["C", 0.5, 0.5, 0.1815], ["C", 0.6667, 0.8333, 0.1815], ["C", 0.5, 1.0, 0.1815], ["C", 0.6667, 0.3333, 0.1815], ["C", 0.8333, 0.6667, 0.1815], ["C", 0.8333, 0.1667, 0.1815], ["Si", 1.0, 0.5, 0.2235], ["Si", 0.1667, 0.8333, 0.2235], ["Si", 0.0, 0.0, 0.2235], ["Si", 0.1667, 0.3333, 0.2235], ["Si", 0.3333, 0.6667, 0.2235], ["Si", 0.3333, 0.1667, 0.2235], ["Si", 0.5, 0.5, 0.2235], ["Si", 0.6667, 0.8333, 0.2235], ["Si", 0.5, 1.0, 0.2235], ["Si", 0.6667, 0.3333, 0.2235], ["Si", 0.8333, 0.6667, 0.2235], ["Si", 0.8333, 0.1667, 0.2235], ["C", 0.1667, 0.6667, 0.2375], ["C", 0.3333, 0.0, 0.2375], ["C", 0.1667, 0.1667, 0.2375], ["C", 0.3333, 0.5, 0.2375], ["C", 0.5, 0.8333, 0.2375], ["C", 0.5, 0.3333, 0.2375], ["C", 0.6667, 0.6667, 0.2375], ["C", 0.8333, 0.0, 0.2375], ["C", 0.6667, 0.1667, 0.2375], ["C", 0.8333, 0.5, 0.2375], ["C", 0.0, 0.8333, 0.2375], ["C", 0.0, 0.3333, 0.2375], ["H", 0.1667, 0.6667, 0.2613], ["H", 0.3333, 0.0, 0.2613], ["H", 0.1667, 0.1667, 0.2613], ["H", 0.3333, 0.5, 0.2613], ["H", 0.5, 0.8333, 0.2613], ["H", 0.5, 0.3333, 0.2613], ["H", 0.6667, 0.6667, 0.2613], ["H", 0.8333, 0.0, 0.2613], ["H", 0.6667, 0.1667, 0.2613], ["H", 0.8333, 0.5, 0.2613], ["H", 0.0, 0.8333, 0.2613], ["H", 0.0, 0.3333, 0.2613], ["O", 0.4287, 0.6688, 0.6953], ["O", 0.2946, 0.7252, 0.9063], ["O", 0.4697, 0.2219, 0.7045], ["Ta", 0.7308, 0.6787, 0.6734], ["O", 0.174, 0.5895, 0.8512], ["O", 0.8391, 0.6465, 0.6414], ["O", 0.0914, 0.1076, 0.777], ["O", 0.3388, 0.192, 0.9601], ["O", 0.1696, 0.9778, 0.7321], ["O", 0.4145, 0.0373, 0.9058], ["O", 0.4553, 0.5477, 0.8476], ["Ta", 0.9958, 0.9784, 0.7469], ["O", 0.6444, 0.2391, 0.7832], ["O", 0.3437, 0.3791, 0.6869], ["Ta", 0.964, 0.6236, 0.7737], ["O", 0.6585, 0.7597, 0.8073], ["Lu", 0.1487, 0.9795, 0.6825], ["Ta", 0.1139, 0.156, 0.8205], ["O", 0.3293, 0.1692, 0.6467], ["O", 0.8883, 0.4589, 0.6927], ["O", 0.9427, 0.7492, 0.689], ["O", 0.9298, 0.7959, 0.766], ["Ta", 0.7256, 0.3846, 0.8125], ["O", 0.5266, 0.7096, 0.9015], ["Ta", 0.0091, 0.6251, 0.6709], ["Ta", 0.2614, 0.4988, 0.6807], ["O", 0.1396, 0.6935, 0.755], ["O", 0.7356, 0.3583, 0.8524], ["O", 0.2392, 0.1353, 0.8462], ["Ta", 0.9904, 0.8659, 0.9357], ["O", 0.0069, 0.5047, 0.9643], ["O", 0.3924, 0.2693, 0.8936], ["Ta", 0.517, 0.8384, 0.8013], ["O", 0.409, 0.6414, 0.7875], ["O", 0.2434, 0.4436, 0.8904], ["Ta", 0.3757, 0.627, 0.8736], ["O", 0.5047, 0.4444, 0.7637], ["O", 0.9603, 0.9549, 0.8249], ["Ta", 0.2822, 0.068, 0.8852], ["O", 0.8899, 0.1919, 0.6973], ["Lu", 0.6501, 0.6485, 0.9337], ["O", 0.2652, 0.3424, 0.8037], ["Ta", 0.8843, 0.3101, 0.9363], ["O", 0.5471, 0.3938, 0.8205], ["O", 0.8193, 0.9953, 0.7512], ["O", 0.1336, 0.0459, 0.9107], ["Ta", 0.2156, 0.7681, 0.8326], ["O", 0.1238, 0.4235, 0.7115], ["O", 0.1453, 0.8243, 0.6454], ["O", 0.5377, 0.5209, 0.6447], ["O", 0.6448, 0.4716, 0.9127], ["O", 0.8273, 0.1295, 0.6432], ["Lu", 0.5405, 0.2516, 0.932], ["O", 0.4894, 0.4981, 0.9625], ["O", 0.0111, 0.0096, 0.9643], ["Ta", 0.4843, 0.3299, 0.6722], ["O", 0.6965, 0.8183, 0.6443], ["O", 0.9284, 0.4698, 0.8014], ["O", 0.6422, 0.5046, 0.6958], ["O", 0.3369, 0.8656, 0.7989], ["Ta", 0.1397, 0.6645, 0.9333], ["Lu", 0.6165, 0.3578, 0.7387], ["Ta", 0.9195, 0.3434, 0.7223], ["O", 0.5074, 0.0251, 0.963], ["O", 0.9921, 0.4998, 0.6398], ["O", 0.7697, 0.5768, 0.7952], ["O", 0.5282, 0.9259, 0.7605], ["O", 0.6905, 0.0261, 0.8051], ["O", 0.7728, 0.6662, 0.8534], ["O", 0.8473, 0.7008, 0.9627], ["Lu", 0.21, 0.2768, 0.927], ["O", 0.8405, 0.8335, 0.9133], ["Lu", 0.4934, 0.8674, 0.9333], ["O", 0.3495, 0.9175, 0.7011], ["Lu", 0.5937, 0.4553, 0.8683], ["O", 0.989, 0.9971, 0.6473], ["O", 0.9256, 0.274, 0.7612], ["Ta", 0.4379, 0.8421, 0.6774], ["O", 0.1837, 0.6544, 0.6843], ["O", 0.0198, 0.2352, 0.8395], ["O", 0.7262, 0.2348, 0.9129], ["O", 0.2353, 0.8983, 0.8601], ["Lu", 0.0251, 0.3785, 0.8723], ["Ta", 0.4507, 0.489, 0.7991], ["O", 0.0012, 0.0363, 0.7039], ["O", 0.4696, 0.964, 0.6433], ["Ta", 0.8319, 0.0184, 0.6772], ["O", 0.0078, 0.4962, 0.9111], ["O", 0.1564, 0.3479, 0.964], ["O", 0.3172, 0.6952, 0.9618], ["O", 0.6301, 0.3243, 0.6451], ["O", 0.0443, 0.7428, 0.8142], ["O", 0.0649, 0.7651, 0.9121], ["O", 0.6401, 0.8282, 0.9615], ["O", 0.4302, 0.7923, 0.8421], ["O", 0.8361, 0.1681, 0.9659], ["O", 0.6322, 0.9622, 0.6868], ["Ta", 0.7319, 0.1035, 0.7648], ["Ta", 0.8279, 0.7586, 0.8184], ["O", 0.8506, 0.4847, 0.7449], ["O", 0.9894, 0.2459, 0.9125], ["O", 0.1449, 0.8174, 0.9634], ["O", 0.3499, 0.6705, 0.6444], ["O", 0.7077, 0.3427, 0.9645], ["Lu", 0.3123, 0.8992, 0.7478], ["O", 0.1723, 0.3756, 0.6451], ["O", 0.701, 0.2012, 0.7305], ["O", 0.7535, 0.8228, 0.6979]]}, "structure_after_r2scan": {"lattice_angstrom": [[9.228, 5.328, 0.0], [-9.228, 5.328, 0.0], [0.0, 0.0, 45.059]], "sites_fractional": [["Si", 0.9944, 0.4925, 0.605], ["Si", 0.1614, 0.8255, 0.6095], ["Si", 0.996, 0.9954, 0.6098], ["Si", 0.1668, 0.3384, 0.6097], ["Si", 0.3349, 0.6646, 0.6082], ["Si", 0.3292, 0.1619, 0.609], ["Si", 0.5047, 0.5013, 0.6079], ["Si", 0.6694, 0.8277, 0.6076], ["Si", 0.4975, 0.9936, 0.6078], ["Si", 0.6606, 0.3286, 0.6088], ["Si", 0.8334, 0.6604, 0.6051], ["Si", 0.8325, 0.1586, 0.6085], ["C", 0.166, 0.6628, 0.5945], ["C", 0.3296, 0.9954, 0.5954], ["C", 0.1636, 0.1657, 0.5966], ["C", 0.3357, 0.499, 0.5947], ["C", 0.5019, 0.8298, 0.5941], ["C", 0.4951, 0.3292, 0.5945], ["C", 0.6679, 0.6636, 0.593], ["C", 0.8327, 0.9946, 0.5938], ["C", 0.6657, 0.1634, 0.5956], ["C", 0.8279, 0.4926, 0.5926], ["C", 0.9996, 0.8317, 0.5944], ["C", 0.9979, 0.3272, 0.5939], ["Si", 0.1671, 0.6666, 0.5524], ["Si", 0.3322, 0.9991, 0.5528], ["Si", 0.1658, 0.1667, 0.5533], ["Si", 0.3338, 0.4996, 0.5526], ["Si", 0.5006, 0.8326, 0.5523], ["Si", 0.4987, 0.3325, 0.5525], ["Si", 0.6666, 0.6663, 0.5516], ["Si", 0.8334, 0.9988, 0.5523], ["Si", 0.6668, 0.1664, 0.5529], ["Si", 0.8315, 0.498, 0.5515], ["Si", 0.0002, 0.8338, 0.5524], ["Si", 0.9996, 0.3316, 0.5522], ["C", 0.1667, 0.5, 0.5385], ["C", 0.3333, 0.8333, 0.5385], ["C", 0.1667, 1.0, 0.5385], ["C", 0.3333, 0.3333, 0.5385], ["C", 0.5, 0.6667, 0.5385], ["C", 0.5, 0.1667, 0.5385], ["C", 0.6667, 0.5, 0.5385], ["C", 0.8333, 0.8333, 0.5385], ["C", 0.6667, 1.0, 0.5385], ["C", 0.8333, 0.3333, 0.5385], ["C", 0.0, 0.6667, 0.5385], ["C", 0.0, 0.1667, 0.5385], ["Si", 0.1667, 0.5, 0.4964], ["Si", 0.3333, 0.8333, 0.4964], ["Si", 0.1667, 1.0, 0.4964], ["Si", 0.3333, 0.3333, 0.4964], ["Si", 0.5, 0.6667, 0.4964], ["Si", 0.5, 0.1667, 0.4964], ["Si", 0.6667, 0.5, 0.4964], ["Si", 0.8333, 0.8333, 0.4964], ["Si", 0.6667, 1.0, 0.4964], ["Si", 0.8333, 0.3333, 0.4964], ["Si", 0.0, 0.6667, 0.4964], ["Si", 0.0, 0.1667, 0.4964], ["C", 0.1667, 0.6667, 0.4824], ["C", 0.3333, 0.0, 0.4824], ["C", 0.1667, 0.1667, 0.4824], ["C", 0.3333, 0.5, 0.4824], ["C", 0.5, 0.8333, 0.4824], ["C", 0.5, 0.3333, 0.4824], ["C", 0.6667, 0.6667, 0.4824], ["C", 0.8333, 0.0, 0.4824], ["C", 0.6667, 0.1667, 0.4824], ["C", 0.8333, 0.5, 0.4824], ["C", 0.0, 0.8333, 0.4824], ["C", 0.0, 0.3333, 0.4824], ["Si", 0.1667, 0.6667, 0.4405], ["Si", 0.3333, 0.0, 0.4405], ["Si", 0.1667, 0.1667, 0.4405], ["Si", 0.3333, 0.5, 0.4405], ["Si", 0.5, 0.8333, 0.4405], ["Si", 0.5, 0.3333, 0.4405], ["Si", 0.6667, 0.6667, 0.4405], ["Si", 0.8333, 0.0, 0.4405], ["Si", 0.6667, 0.1667, 0.4405], ["Si", 0.8333, 0.5, 0.4405], ["Si", 0.0, 0.8333, 0.4405], ["Si", 0.0, 0.3333, 0.4405], ["C", 1.0, 0.5, 0.4267], ["C", 0.1667, 0.8333, 0.4267], ["C", 0.0, 0.0, 0.4267], ["C", 0.1667, 0.3333, 0.4267], ["C", 0.3333, 0.6667, 0.4267], ["C", 0.3333, 0.1667, 0.4267], ["C", 0.5, 0.5, 0.4267], ["C", 0.6667, 0.8333, 0.4267], ["C", 0.5, 1.0, 0.4267], ["C", 0.6667, 0.3333, 0.4267], ["C", 0.8333, 0.6667, 0.4267], ["C", 0.8333, 0.1667, 0.4267], ["Si", 1.0, 0.5, 0.3847], ["Si", 0.1667, 0.8333, 0.3847], ["Si", 0.0, 0.0, 0.3847], ["Si", 0.1667, 0.3333, 0.3847], ["Si", 0.3333, 0.6667, 0.3847], ["Si", 0.3333, 0.1667, 0.3847], ["Si", 0.5, 0.5, 0.3847], ["Si", 0.6667, 0.8333, 0.3847], ["Si", 0.5, 1.0, 0.3847], ["Si", 0.6667, 0.3333, 0.3847], ["Si", 0.8333, 0.6667, 0.3847], ["Si", 0.8333, 0.1667, 0.3847], ["C", 0.1667, 0.6667, 0.3707], ["C", 0.3333, 0.0, 0.3707], ["C", 0.1667, 0.1667, 0.3707], ["C", 0.3333, 0.5, 0.3707], ["C", 0.5, 0.8333, 0.3707], ["C", 0.5, 0.3333, 0.3707], ["C", 0.6667, 0.6667, 0.3707], ["C", 0.8333, 0.0, 0.3707], ["C", 0.6667, 0.1667, 0.3707], ["C", 0.8333, 0.5, 0.3707], ["C", 0.0, 0.8333, 0.3707], ["C", 0.0, 0.3333, 0.3707], ["H", 0.1667, 0.6667, 0.3469], ["H", 0.3333, 0.0, 0.3469], ["H", 0.1667, 0.1667, 0.3469], ["H", 0.3333, 0.5, 0.3469], ["H", 0.5, 0.8333, 0.3469], ["H", 0.5, 0.3333, 0.3469], ["H", 0.6667, 0.6667, 0.3469], ["H", 0.8333, 0.0, 0.3469], ["H", 0.6667, 0.1667, 0.3469], ["H", 0.8333, 0.5, 0.3469], ["H", 0.0, 0.8333, 0.3469], ["H", 0.0, 0.3333, 0.3469], ["Si", 0.0004, 0.502, 0.0016], ["Si", 0.1651, 0.8333, 0.0003], ["Si", 0.0042, 0.0065, 0.0003], ["Si", 0.1653, 0.3393, 0.0004], ["Si", 0.3311, 0.6725, 0.9997], ["Si", 0.3348, 0.1738, 0.9975], ["Si", 0.4974, 0.501, 0.9992], ["Si", 0.6623, 0.8342, 0.9985], ["Si", 0.5031, 0.0079, 0.9998], ["Si", 0.6753, 0.3378, 0.0005], ["Si", 0.8365, 0.6744, 0.0003], ["Si", 0.8333, 0.167, 0.0025], ["C", 0.1658, 0.6687, 0.0145], ["C", 0.3322, 0.0037, 0.0123], ["C", 0.1694, 0.1729, 0.0135], ["C", 0.3331, 0.5057, 0.0135], ["C", 0.4991, 0.8375, 0.0134], ["C", 0.5031, 0.3357, 0.0128], ["C", 0.6665, 0.6692, 0.013], ["C", 0.8329, 0.9988, 0.0134], ["C", 0.6683, 0.1694, 0.0153], ["C", 0.8367, 0.5075, 0.014], ["C", 0.0024, 0.8387, 0.0142], ["C", 0.9989, 0.3357, 0.0152], ["Si", 0.1666, 0.6668, 0.0562], ["Si", 0.3329, 0.0009, 0.0551], ["Si", 0.1676, 0.1678, 0.0555], ["Si", 0.3334, 0.5013, 0.0555], ["Si", 0.4998, 0.8338, 0.0555], ["Si", 0.5003, 0.3332, 0.0551], ["Si", 0.6665, 0.667, 0.0553], ["Si", 0.8329, 0.9989, 0.0557], ["Si", 0.6665, 0.1668, 0.0563], ["Si", 0.8337, 0.5014, 0.056], ["Si", 0.0004, 0.8343, 0.056], ["Si", 0.9999, 0.3339, 0.0564], ["C", 0.1667, 0.5, 0.0697], ["C", 0.3333, 0.8333, 0.0697], ["C", 0.1667, 1.0, 0.0697], ["C", 0.3333, 0.3333, 0.0697], ["C", 0.5, 0.6667, 0.0697], ["C", 0.5, 0.1667, 0.0697], ["C", 0.6667, 0.5, 0.0697], ["C", 0.8333, 0.8333, 0.0697], ["C", 0.6667, 1.0, 0.0697], ["C", 0.8333, 0.3333, 0.0697], ["C", 0.0, 0.6667, 0.0697], ["C", 0.0, 0.1667, 0.0697], ["Si", 0.1667, 0.5, 0.1118], ["Si", 0.3333, 0.8333, 0.1118], ["Si", 0.1667, 1.0, 0.1118], ["Si", 0.3333, 0.3333, 0.1118], ["Si", 0.5, 0.6667, 0.1118], ["Si", 0.5, 0.1667, 0.1118], ["Si", 0.6667, 0.5, 0.1118], ["Si", 0.8333, 0.8333, 0.1118], ["Si", 0.6667, 1.0, 0.1118], ["Si", 0.8333, 0.3333, 0.1118], ["Si", 0.0, 0.6667, 0.1118], ["Si", 0.0, 0.1667, 0.1118], ["C", 0.1667, 0.6667, 0.1258], ["C", 0.3333, 0.0, 0.1258], ["C", 0.1667, 0.1667, 0.1258], ["C", 0.3333, 0.5, 0.1258], ["C", 0.5, 0.8333, 0.1258], ["C", 0.5, 0.3333, 0.1258], ["C", 0.6667, 0.6667, 0.1258], ["C", 0.8333, 0.0, 0.1258], ["C", 0.6667, 0.1667, 0.1258], ["C", 0.8333, 0.5, 0.1258], ["C", 0.0, 0.8333, 0.1258], ["C", 0.0, 0.3333, 0.1258], ["Si", 0.1667, 0.6667, 0.1676], ["Si", 0.3333, 0.0, 0.1676], ["Si", 0.1667, 0.1667, 0.1676], ["Si", 0.3333, 0.5, 0.1676], ["Si", 0.5, 0.8333, 0.1676], ["Si", 0.5, 0.3333, 0.1676], ["Si", 0.6667, 0.6667, 0.1676], ["Si", 0.8333, 0.0, 0.1676], ["Si", 0.6667, 0.1667, 0.1676], ["Si", 0.8333, 0.5, 0.1676], ["Si", 0.0, 0.8333, 0.1676], ["Si", 0.0, 0.3333, 0.1676], ["C", 1.0, 0.5, 0.1815], ["C", 0.1667, 0.8333, 0.1815], ["C", 0.0, 0.0, 0.1815], ["C", 0.1667, 0.3333, 0.1815], ["C", 0.3333, 0.6667, 0.1815], ["C", 0.3333, 0.1667, 0.1815], ["C", 0.5, 0.5, 0.1815], ["C", 0.6667, 0.8333, 0.1815], ["C", 0.5, 1.0, 0.1815], ["C", 0.6667, 0.3333, 0.1815], ["C", 0.8333, 0.6667, 0.1815], ["C", 0.8333, 0.1667, 0.1815], ["Si", 1.0, 0.5, 0.2235], ["Si", 0.1667, 0.8333, 0.2235], ["Si", 0.0, 0.0, 0.2235], ["Si", 0.1667, 0.3333, 0.2235], ["Si", 0.3333, 0.6667, 0.2235], ["Si", 0.3333, 0.1667, 0.2235], ["Si", 0.5, 0.5, 0.2235], ["Si", 0.6667, 0.8333, 0.2235], ["Si", 0.5, 1.0, 0.2235], ["Si", 0.6667, 0.3333, 0.2235], ["Si", 0.8333, 0.6667, 0.2235], ["Si", 0.8333, 0.1667, 0.2235], ["C", 0.1667, 0.6667, 0.2375], ["C", 0.3333, 0.0, 0.2375], ["C", 0.1667, 0.1667, 0.2375], ["C", 0.3333, 0.5, 0.2375], ["C", 0.5, 0.8333, 0.2375], ["C", 0.5, 0.3333, 0.2375], ["C", 0.6667, 0.6667, 0.2375], ["C", 0.8333, 0.0, 0.2375], ["C", 0.6667, 0.1667, 0.2375], ["C", 0.8333, 0.5, 0.2375], ["C", 0.0, 0.8333, 0.2375], ["C", 0.0, 0.3333, 0.2375], ["H", 0.1667, 0.6667, 0.2613], ["H", 0.3333, 0.0, 0.2613], ["H", 0.1667, 0.1667, 0.2613], ["H", 0.3333, 0.5, 0.2613], ["H", 0.5, 0.8333, 0.2613], ["H", 0.5, 0.3333, 0.2613], ["H", 0.6667, 0.6667, 0.2613], ["H", 0.8333, 0.0, 0.2613], ["H", 0.6667, 0.1667, 0.2613], ["H", 0.8333, 0.5, 0.2613], ["H", 0.0, 0.8333, 0.2613], ["H", 0.0, 0.3333, 0.2613], ["O", 0.4421, 0.6633, 0.6935], ["O", 0.2944, 0.6994, 0.907], ["O", 0.4855, 0.2185, 0.7024], ["Ta", 0.7238, 0.6753, 0.6723], ["O", 0.191, 0.5704, 0.8537], ["O", 0.8339, 0.6453, 0.6415], ["O", 0.1179, 0.0959, 0.776], ["O", 0.339, 0.1882, 0.9608], ["O", 0.1879, 0.9641, 0.7298], ["O", 0.4072, 0.9996, 0.9111], ["O", 0.4785, 0.5177, 0.8528], ["Ta", 0.0166, 0.9668, 0.7462], ["O", 0.7064, 0.2076, 0.7941], ["O", 0.3436, 0.3715, 0.6871], ["Ta", 0.001, 0.6253, 0.7746], ["O", 0.6647, 0.7002, 0.8094], ["Lu", 0.1502, 0.9617, 0.6807], ["Ta", 0.1329, 0.1406, 0.8198], ["O", 0.327, 0.1614, 0.6466], ["O", 0.8704, 0.4332, 0.6965], ["O", 0.9396, 0.735, 0.6897], ["O", 0.9547, 0.7839, 0.7655], ["Ta", 0.7843, 0.3772, 0.8156], ["O", 0.5307, 0.7009, 0.903], ["Ta", 0.9898, 0.5967, 0.6731], ["Ta", 0.2671, 0.4971, 0.6802], ["O", 0.1706, 0.6931, 0.7538], ["O", 0.8217, 0.3586, 0.8546], ["O", 0.2281, 0.0916, 0.8475], ["Ta", 0.9972, 0.8593, 0.9355], ["O", 0.0049, 0.4986, 0.9643], ["O", 0.4303, 0.2352, 0.8885], ["Ta", 0.5268, 0.7937, 0.7996], ["O", 0.435, 0.6, 0.7848], ["O", 0.2538, 0.4179, 0.8933], ["Ta", 0.3844, 0.5957, 0.8752], ["O", 0.5513, 0.4149, 0.7646], ["O", 0.9624, 0.9427, 0.8227], ["Ta", 0.2938, 0.041, 0.8858], ["O", 0.9081, 0.189, 0.6991], ["Lu", 0.652, 0.6433, 0.9351], ["O", 0.3163, 0.315, 0.8064], ["Ta", 0.8838, 0.3045, 0.9363], ["O", 0.5992, 0.3765, 0.8236], ["O", 0.8395, 0.9747, 0.7518], ["O", 0.1479, 0.036, 0.911], ["Ta", 0.2398, 0.747, 0.8329], ["O", 0.1427, 0.4226, 0.7144], ["O", 0.1424, 0.8112, 0.6458], ["O", 0.5324, 0.5165, 0.6447], ["O", 0.6373, 0.4583, 0.9156], ["O", 0.8378, 0.1331, 0.6439], ["Lu", 0.5362, 0.2286, 0.934], ["O", 0.4892, 0.4995, 0.9636], ["O", 0.0198, 0.0097, 0.9635], ["Ta", 0.4816, 0.3225, 0.6709], ["O", 0.684, 0.815, 0.6445], ["O", 0.9863, 0.4771, 0.8025], ["O", 0.6427, 0.5023, 0.6948], ["O", 0.3563, 0.8315, 0.7981], ["Ta", 0.1426, 0.654, 0.9334], ["Lu", 0.6614, 0.366, 0.7305], ["Ta", 0.9448, 0.3341, 0.7265], ["O", 0.5131, 0.0227, 0.9638], ["O", 0.9745, 0.4819, 0.6404], ["O", 0.8098, 0.5643, 0.7974], ["O", 0.5473, 0.9056, 0.7601], ["O", 0.7064, 0.9675, 0.8046], ["O", 0.8117, 0.6545, 0.8562], ["O", 0.8499, 0.6991, 0.9632], ["Lu", 0.1941, 0.2522, 0.9297], ["O", 0.8454, 0.8237, 0.9133], ["Lu", 0.4909, 0.8581, 0.9338], ["O", 0.3641, 0.8954, 0.7001], ["Lu", 0.6225, 0.4435, 0.8708], ["O", 0.9886, 0.9895, 0.6471], ["O", 0.9485, 0.2476, 0.7621], ["Ta", 0.4681, 0.8453, 0.6755], ["O", 0.1629, 0.6241, 0.6853], ["O", 0.0509, 0.2336, 0.838], ["O", 0.7229, 0.2267, 0.9134], ["O", 0.2873, 0.8888, 0.8594], ["Lu", 0.0224, 0.3593, 0.8717], ["Ta", 0.5001, 0.4661, 0.7994], ["O", 0.0174, 0.0303, 0.7037], ["O", 0.4844, 0.9707, 0.6434], ["Ta", 0.851, 0.0223, 0.677], ["O", 0.0119, 0.4845, 0.9109], ["O", 0.1543, 0.3449, 0.9647], ["O", 0.3165, 0.692, 0.9628], ["O", 0.6325, 0.3256, 0.6448], ["O", 0.0736, 0.7444, 0.8154], ["O", 0.0724, 0.7585, 0.9113], ["O", 0.642, 0.824, 0.9622], ["O", 0.4438, 0.7503, 0.84], ["O", 0.8382, 0.1669, 0.9664], ["O", 0.6529, 0.9709, 0.6883], ["Ta", 0.7461, 0.0766, 0.7672], ["Ta", 0.8546, 0.7409, 0.8205], ["O", 0.8843, 0.4704, 0.749], ["O", 0.9834, 0.2305, 0.913], ["O", 0.1432, 0.8097, 0.9634], ["O", 0.3498, 0.6696, 0.6447], ["O", 0.7062, 0.3385, 0.9651], ["Lu", 0.3402, 0.898, 0.7462], ["O", 0.1729, 0.3734, 0.6455], ["O", 0.7136, 0.1893, 0.7359], ["O", 0.7647, 0.8248, 0.697]]}, "definitions": "The barrier for holes is the channel's valence edge less the insulator's, and that for electrons is the insulator's conduction edge less the channel's. By our own rule, the glass's valence edge passes over one filled level for every 20 anions, which in oxides usually puts it 0.2 to 0.7 eV under the highest, and with nitrogen can put it further. Its conduction edge passes over up to as many empty levels that are spread over fewer than ten atoms.", "run_times": ["r²SCAN and HSE06 on the channel's crystal (8 atoms): 8 s on 16 vCPUs (Intel Xeon).", "melt, quench and vibrations of the glass with PET-MAD, 6 runs (96 atoms): 981 to 3,598 s each on 4 vCPUs (AMD EPYC, Intel Xeon).", "r²SCAN relaxation of the glass in the DFT code, 6 runs (96 atoms): 207 to 634 s each on 16 vCPUs (AMD EPYC, Intel Xeon).", "levels of the glass in the DFT code, once with HSE06 and twice with dielectric-dependent PBE0, 6 runs (96 atoms): 291 to 834 s each on 16 vCPUs (AMD EPYC, Intel Xeon).", "melt and quench of the insulator on the channel with PET-MAD, 10 runs (276 atoms): 590 to 1,591 s each on 16 vCPUs (AMD EPYC, Intel Xeon).", "r²SCAN relaxation of the stack in the DFT code, 10 runs (372 atoms): 273 to 892 s each on 16 vCPUs (Intel Xeon)."]}